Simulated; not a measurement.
{"title": "Si₂H₆(g) → SiH₃* + SiH₃*, at two bonded surface atoms (bare Si and bare Si) on otherwise H-covered Si(110)", "sort": "dissociative adsorption", "process": "epitaxy on Si from the vapour, or its doping, pretreatment or contamination", "equation": "Si₂H₆(g) → SiH₃* + SiH₃*", "surface": "H-covered Si(110): unreconstructed. Each dangling bond bears H, except at the reacting site. The site is two bonded surface atoms (Si and Si), which are bare. What it costs to uncover a site isn't counted. In the equation, * marks a group on the surface.", "molecules": ["disilane"], "series": [{"series": "dissociative adsorption, as the reaction changes (crystal: Si; face: (110); cover of the other sites: H; at two bonded surface atoms (bare Si and bare Si))", "what_changes": "the reaction", "here": "Si₂H₆(g) → SiH₃* + SiH₃*"}, {"series": "dissociative adsorption, as the face changes (reaction: Si₂H₆(g) → SiH₃* + SiH₃*; crystal: Si; cover of the other sites: H)", "what_changes": "the face", "here": "(110), at two bonded surface atoms (bare Si and bare Si)"}, {"series": "dissociative adsorption, as the crystal changes (reaction: Si₂H₆(g) → SiH₃* + SiH₃*; face: (110); cover of the other sites: H; site: two bonded surface atoms)", "what_changes": "the crystal", "here": "Si, at two bonded surface atoms (bare Si and bare Si)"}, {"series": "dissociative adsorption, as the site changes (reaction: Si₂H₆(g) → SiH₃* + SiH₃*; crystal: Si; face: (110); cover of the other sites: H)", "what_changes": "the site", "here": "at two bonded surface atoms (bare Si and bare Si)"}, {"series": "dissociative adsorption, as the site's atoms change (reaction: Si₂H₆(g) → SiH₃* + SiH₃*; crystal: Si; face: (110); cover of the other sites: H; site: two bonded surface atoms)", "what_changes": "the site's atoms", "here": "at two bonded surface atoms (bare Si and bare Si)"}], "method": {"slab": "The slab has 5 atomic layers, and was built at the bulk's r²SCAN+rVV10 lattice constants. Its lowest layer is held, as is the underside's ending of H. The top's reconstruction and cover were chosen, and weren't tested against others. For this record DFT relaxed all but the 24 held atoms of the slab's 82 (Si₆₀H₂₂), in a periodic cell of 11.53 by 10.87 Å at 90° (1.25 nm²) that is 27.5 Å high.", "dft": "Plane-wave PAW DFT in our DFT code, with a cutoff of 510 eV (around which the plane waves fade out), a 2×2 mesh of k-points shifted from Γ by 0.5 and 0.5 of a step, Gaussian smearing of 0.02 eV and a dipole correction. Each gas is one molecule in a box, at the same cutoff. Structures were converged on r²SCAN+rVV10's own forces, to 0.03 eV/Å unless a doubt says otherwise, by our optimiser, in which a learned potential only chooses the next point. Each energy is then a single point with a search for lower electronic states, magnetic ones included. The values in HSE06-D3(BJ), rev-vdW-DF2 and RPBE are such single points on r²SCAN+rVV10's structures, and not those methods' own minima or saddles. RPBE has no dispersion term, so can put a state that dispersion binds, as it does a large adsorbed molecule, far too high.", "search": "Paths were searched with the potential PET-MAD (PET-MAD-S 1.6, learned from r²SCAN without spin), with D3(BJ) added. From 2 choices of reacting atoms it relaxed 102 poses with the bonds half made, tried to climb from 14 of them to saddles, and drove the bonds from 10 other starts, and found 12 paths, repeats included. 2 of the lowest paths were then tried in DFT. The record gives one that runs downhill from the gas if there is one, and otherwise the lowest, preferring those without side reactions. Each saddle has a negative curvature in DFT, and was followed down on both sides. A lower path, or another reaction altogether, may exist. Any barrier between the gas and the path's start wasn't searched for in DFT.", "clusters": "A value “on a cluster” is the slab's in HSE06-D3(BJ), plus the named method's less HSE06-D3(BJ)'s on H18Si8, which is cut from each structure around the reacting atoms, with H on its 10 cut bonds. A gas is its own cluster. Those runs are our DFT code's, all-electron and scalar-relativistic, with the functionals in x2c-TZVPPall with added diffuse functions, and with no counterpoise correction. CCSD(T) is on restricted Hartree–Fock orbitals, with a frozen core and frozen natural orbitals, in x2c-TZVPPall, and MP2 adds the step to x2c-QZVPPall with diffuse functions, without extrapolating. Whatever the cluster leaves out, such as most of a molecule's binding by dispersion, stays the hybrid's. As a test of the cut, the change from r²SCAN+rVV10 to HSE06-D3(BJ) in the barrier differs by 0.03 eV between cluster and slab, or 9% of that value.", "zero_point_terms": "They are harmonic, from the vibrations of 16 atoms at and around the reacting bonds, with all the others held. Each is for r²SCAN+rVV10's own states, and needn't suit a method whose value is between others.", "warnings": "The optimiser's points go through the program's interface for dynamics, which can warn of a trajectory's energy whenever the search jumps to an unrelated structure. A real change of electronic state at a given structure shows against its single point, and is then listed as a doubt."}, "known_errors": ["This sort of step missed our check against measurements. Against 3 measured activation energies of hydrides' and HCl's sticking on Si(001) and Ge(001), with zero-point terms added and the lowest of our mechanisms for each, r²SCAN+rVV10 was off by 0.33 eV on average (98% of their mean size), and too low in each. On the same structures the error was 0.26 eV (77%) in HSE06-D3(BJ), 0.21 eV (62%) in rev-vdW-DF2, 0.19 eV (57%) in RPBE. An apparent activation energy of sticking is only a rough measure of the saddle's energy from the gas.", "In 94 random steps of this kind, a second search with two to four times the tries found a path more than 0.1 eV lower, or one with no barrier, in 6, where barriers averaged 1.0 eV. Six slower ones hadn't ended, and neither search can find a mechanism that wasn't among its routes.", "On our structures, mostly of non-metals, VASP's single points repeated 133 of r²SCAN+rVV10's barriers to 0.008 eV on average (1% of their mean size), and 159 reaction energies to 0.012 eV (1%). A finer k-mesh moved such values by under 0.01 eV on average (under 1%), and by 0.17 eV at most.", "Energies are electronic ones, extrapolated to no smearing, with no zero-point, thermal or entropy terms and no spin–orbit coupling. They hold for this slab and coverage, and the slab's size wasn't varied for this case."], "reacting_bonds": {"site_and_mechanism": "SiH₃ goes to a surface Si atom and SiH₃ to the other", "bonds_to_form": ["Si83–Si5", "Si84–Si2"], "bonds_to_break": ["Si83–Si84"]}, "outcome": "One saddle was found on the path.", "values": [{"quantity": "barrier", "definition": "The energy of the saddle less that of the path's start.", "eV": {"r²SCAN+rVV10": 0.36, "CCSD(T) on a cluster": 0.57, "HSE06-D3(BJ)": 0.39, "rev-vdW-DF2": 0.41, "RPBE": 0.45, "ωB97M-V on a cluster": 0.58}, "agreement": "The slab's 3 methods with dispersion span 0.05 eV, or 14% of r²SCAN+rVV10's value.", "zero_point_term_to_add_eV": {"r²SCAN+rVV10": -0.06}}, {"quantity": "saddle's energy from the gas", "definition": "The energy of the saddle less that of the reactants apart. It's negative where the saddle lies below the gas's level.", "eV": {"r²SCAN+rVV10": -0.11, "CCSD(T) on a cluster": 0.11, "HSE06-D3(BJ)": -0.24, "rev-vdW-DF2": -0.04, "RPBE": 0.63, "ωB97M-V on a cluster": 0.04}, "agreement": "The slab's 3 methods with dispersion agree on the sign, and span 0.20 eV, or 182% of r²SCAN+rVV10's value. RPBE, without dispersion, has the opposite sign to r²SCAN+rVV10. CCSD(T) on a cluster has the opposite sign to r²SCAN+rVV10. ωB97M-V on a cluster has the opposite sign to r²SCAN+rVV10.", "zero_point_term_to_add_eV": {"r²SCAN+rVV10": -0.03}}, {"quantity": "reverse barrier", "definition": "The energy of the saddle less that of the path's end.", "eV": {"r²SCAN+rVV10": 2.45, "CCSD(T) on a cluster": 2.78, "HSE06-D3(BJ)": 2.52, "rev-vdW-DF2": 2.3, "RPBE": 2.14, "ωB97M-V on a cluster": 2.7}, "agreement": "The slab's 3 methods with dispersion span 0.22 eV, or 9% of r²SCAN+rVV10's value.", "zero_point_term_to_add_eV": {"r²SCAN+rVV10": -0.11}}, {"quantity": "largest rise", "definition": "Each method's own largest rise from one state to a later one, between the reactants and the products, among the states that it calculated. In r²SCAN+rVV10 it's from the path's start to the saddle.", "eV": {"r²SCAN+rVV10": 0.36, "CCSD(T) on a cluster": 0.57, "HSE06-D3(BJ)": 0.39, "rev-vdW-DF2": 0.41, "RPBE": 0.63, "ωB97M-V on a cluster": 0.58}, "agreement": "The slab's 3 methods with dispersion span 0.05 eV, or 14% of r²SCAN+rVV10's value.", "zero_point_term_to_add_eV": {"r²SCAN+rVV10": -0.06}}, {"quantity": "adsorption energy", "definition": "The energy of the path's start less that of the reactants apart. It's negative where the gas binds, before it reacts. Only places near the reacting sites were searched.", "eV": {"r²SCAN+rVV10": -0.47, "CCSD(T) on a cluster": -0.45, "HSE06-D3(BJ)": -0.63, "rev-vdW-DF2": -0.45, "RPBE": 0.19, "ωB97M-V on a cluster": -0.54}, "agreement": "The slab's 3 methods with dispersion agree on the sign, and span 0.18 eV, or 38% of r²SCAN+rVV10's value. RPBE, without dispersion, has the opposite sign to r²SCAN+rVV10.", "zero_point_term_to_add_eV": {"r²SCAN+rVV10": 0.03}}, {"quantity": "reaction energy", "definition": "The energy of the path's end less that of the reactants apart. It's negative where the step releases energy. The product is the minimum in which this path ends, and may not be the lowest.", "eV": {"r²SCAN+rVV10": -2.56, "CCSD(T) on a cluster": -2.66, "HSE06-D3(BJ)": -2.76, "rev-vdW-DF2": -2.34, "RPBE": -1.51, "ωB97M-V on a cluster": -2.66}, "agreement": "The slab's 3 methods with dispersion agree on the sign, and span 0.42 eV, or 16% of r²SCAN+rVV10's value. RPBE, without dispersion, has the same sign as r²SCAN+rVV10.", "zero_point_term_to_add_eV": {"r²SCAN+rVV10": 0.08}}], "rate_constants": {"about": "log₁₀ of rates in s⁻¹ over one saddle at one site, by harmonic transition-state theory. Each takes its method's energies, and r²SCAN+rVV10's quantum vibrations of the atoms that the zero-point terms cover, with those under 50 cm⁻¹ raised to that. The spread is that of the methods with dispersion. It isn't the whole error, since tunnelling, other paths, anharmonic motion and the other atoms' entropy are left out. None is given where a barrier is too low for the theory, or from a molecule that the method binds by under 3kT. They haven't been checked against measurements, and aren't rates of growth or etching.", "tables": [{"of": "From the gas over the saddle. It's for a free site and an ideal gas at 1 Torr, and holds while adsorbed molecules mostly desorb again. None is given where they would mostly fill the site.", "rates": [{"celsius": 400, "log10_per_second": {"r²SCAN+rVV10": 2.3, "CCSD(T) on a cluster": 0.6, "HSE06-D3(BJ)": 3.2, "rev-vdW-DF2": 1.8, "RPBE": -3.3, "ωB97M-V on a cluster": 1.1}, "spread_in_decades": 2.6}, {"celsius": 600, "log10_per_second": {"r²SCAN+rVV10": 2.2, "CCSD(T) on a cluster": 0.9, "HSE06-D3(BJ)": 3.0, "rev-vdW-DF2": 1.8, "RPBE": -2.1, "ωB97M-V on a cluster": 1.3}, "spread_in_decades": 2.1}, {"celsius": 800, "log10_per_second": {"r²SCAN+rVV10": 2.2, "CCSD(T) on a cluster": 1.2, "HSE06-D3(BJ)": 2.8, "rev-vdW-DF2": 1.9, "RPBE": -1.3, "ωB97M-V on a cluster": 1.5}, "spread_in_decades": 1.6}, {"celsius": 1000, "log10_per_second": {"r²SCAN+rVV10": 2.2, "CCSD(T) on a cluster": 1.4, "HSE06-D3(BJ)": 2.7, "rev-vdW-DF2": 2.0, "RPBE": -0.7, "ωB97M-V on a cluster": 1.6}, "spread_in_decades": 1.3}]}, {"of": "From the path's start over the saddle. The molecule can desorb instead, so this doesn't rank gases by how readily they react.", "rates": [{"celsius": 400, "log10_per_second": {"r²SCAN+rVV10": 10.0, "CCSD(T) on a cluster": 8.5, "HSE06-D3(BJ)": 9.8, "rev-vdW-DF2": 9.6, "RPBE": null, "ωB97M-V on a cluster": 8.3}, "spread_in_decades": 1.7}, {"celsius": 600, "log10_per_second": {"r²SCAN+rVV10": 10.5, "CCSD(T) on a cluster": 9.4, "HSE06-D3(BJ)": 10.4, "rev-vdW-DF2": 10.2, "RPBE": null, "ωB97M-V on a cluster": 9.3}, "spread_in_decades": 1.2}, {"celsius": 800, "log10_per_second": {"r²SCAN+rVV10": 10.9, "CCSD(T) on a cluster": 9.9, "HSE06-D3(BJ)": 10.8, "rev-vdW-DF2": 10.6, "RPBE": null, "ωB97M-V on a cluster": 9.8}, "spread_in_decades": 1.1}, {"celsius": 1000, "log10_per_second": {"r²SCAN+rVV10": 11.1, "CCSD(T) on a cluster": 10.3, "HSE06-D3(BJ)": 11.0, "rev-vdW-DF2": 10.9, "RPBE": null, "ωB97M-V on a cluster": 10.2}, "spread_in_decades": 0.9}]}, {"of": "Backwards from the path's end over the saddle.", "rates": [{"celsius": 400, "log10_per_second": {"r²SCAN+rVV10": -4.5, "CCSD(T) on a cluster": -6.9, "HSE06-D3(BJ)": -5.0, "rev-vdW-DF2": -3.3, "RPBE": -2.1, "ωB97M-V on a cluster": -6.3}, "spread_in_decades": 3.6}, {"celsius": 600, "log10_per_second": {"r²SCAN+rVV10": -0.4, "CCSD(T) on a cluster": -2.2, "HSE06-D3(BJ)": -0.8, "rev-vdW-DF2": 0.5, "RPBE": 1.4, "ωB97M-V on a cluster": -1.8}, "spread_in_decades": 2.7}, {"celsius": 800, "log10_per_second": {"r²SCAN+rVV10": 2.2, "CCSD(T) on a cluster": 0.7, "HSE06-D3(BJ)": 1.9, "rev-vdW-DF2": 2.9, "RPBE": 3.7, "ωB97M-V on a cluster": 1.0}, "spread_in_decades": 2.2}, {"celsius": 1000, "log10_per_second": {"r²SCAN+rVV10": 4.0, "CCSD(T) on a cluster": 2.7, "HSE06-D3(BJ)": 3.7, "rev-vdW-DF2": 4.6, "RPBE": 5.2, "ωB97M-V on a cluster": 3.0}, "spread_in_decades": 1.9}]}]}, "notes": ["HSE06-D3(BJ)'s values, and those on a cluster that build on them, are less sure, since the program warned of the path's start (dispersion reference change)."], "states": {"about": "All of these are r²SCAN+rVV10's, unless a key names another method. An atom's number is its place in the cell, and a bonded neighbour is any atom within about 1.3 times the sum of the covalent radii, which at a saddle can be a mere contact. Energies count from the surface before the step, with any arriving gas far away. An imaginary wavenumber is from DFT's curvature along a direction that the optimiser's model gave, so its size is a lower limit. Stiff vibrations are the harmonic ones above 1300 cm⁻¹, of the atoms around the reacting bonds alone. Bader's charges are left out where their basins were doubtful, and on a slab with covalent bonds between like atoms, where their signs can mislead. Löwdin's are on another scale, and are too positive by the electrons that their orbitals miss, as their mean shows. A slab's gap and edges are those of the whole thin slab at its k-points, surface states and underside included, so they aren't the material's own. Those points omit Γ, so they can overstate even the slab's gap, and serve only to compare states. Where a molecule has no bound empty level, its LUMO is a state of its box. The dipole is the whole cell's, and is positive where its positive end is on top.", "in_order": [{"state": "the surface before the step", "is": "a minimum", "stiff_vibrations_per_cm": [2136, 2160], "bonded_neighbours_Å": {"Si2": "Si5 2.28, Si4 2.37, Si14 2.41", "Si5": "Si2 2.28, Si17 2.32, Si3 2.34"}, "loewdin_charges_e": {"Si2": -0.14, "Si5": 0.22, "mean of all atoms": 0.04}, "gap_eV": {"r²SCAN+rVV10": 1.0, "HSE06-D3(BJ)": 1.41}, "band_edges_from_the_vacuum_eV": {"r²SCAN+rVV10": {"highest_filled": -5.14, "lowest_empty": -4.15}, "HSE06-D3(BJ)": {"highest_filled": -5.35, "lowest_empty": -3.94}}, "dipole_e_Å": -0.07}, {"state": "the arriving gas", "is": "a molecule of Si₂H₆", "lengths_Å": {"Si83–Si84": 2.34}, "stiff_vibrations_per_cm": [2209, 2214, 2215, 2216, 2224, 2225], "bonded_neighbours_Å": {"Si83": "H88 1.48, H89 1.48, H90 1.48, Si84 2.34", "Si84": "H87 1.48, H86 1.48, H85 1.48, Si83 2.34"}, "loewdin_charges_e": {"Si83": 0.4, "Si84": 0.4, "mean of all atoms": 0.05}, "homo_lumo_gap_eV": {"r²SCAN+rVV10": 7.19, "HSE06-D3(BJ)": 7.45}}, {"state": "the path's start", "is": "a minimum", "energy_eV": -0.47, "lengths_Å": {"Si83–Si5": 3.11, "Si84–Si2": 3.64, "Si83–Si84": 2.34}, "stiff_vibrations_per_cm": [1834, 2115, 2141, 2179, 2214, 2238, 2242, 2261], "bonded_neighbours_Å": {"Si2": "Si5 2.32, Si4 2.37, Si14 2.38", "Si5": "H88 1.82, Si2 2.32, Si17 2.34, Si3 2.35", "Si83": "H90 1.48, H89 1.48, H88 1.55, Si84 2.34", "Si84": "H86 1.48, H85 1.48, H87 1.49, Si83 2.34"}, "loewdin_charges_e": {"Si2": -0.22, "Si5": 0.24, "Si83": 0.47, "Si84": 0.4, "mean of all atoms": 0.04}, "gap_eV": {"r²SCAN+rVV10": 1.38, "HSE06-D3(BJ)": 1.82}, "dipole_e_Å": 0.26, "other_bonds_since_the_reactants": "Si5–H88 formed"}, {"state": "the saddle", "is": "a saddle", "energy_eV": -0.11, "lengths_Å": {"Si83–Si5": 2.55, "Si84–Si2": 2.54, "Si83–Si84": 2.4}, "angles_deg": {"Si84–Si83–Si5": 92, "Si83–Si84–Si2": 82}, "imaginary_wavenumber_per_cm": 158, "stiff_vibrations_per_cm": [1499, 1760, 2110, 2128, 2155, 2186, 2213, 2219], "bonded_neighbours_Å": {"Si2": "Si4 2.36, Si5 2.36, Si14 2.38, Si84 2.54", "Si5": "H88 1.63, Si3 2.35, Si17 2.35, Si2 2.36, Si83 2.55", "Si83": "H89 1.49, H90 1.49, H88 1.77, Si84 2.40, Si5 2.55", "Si84": "H86 1.48, H85 1.50, H87 1.57, Si83 2.40, Si2 2.54"}, "loewdin_charges_e": {"Si2": -0.08, "Si5": 0.18, "Si83": 0.37, "Si84": 0.4, "mean of all atoms": 0.04}, "gap_eV": {"r²SCAN+rVV10": 1.69, "HSE06-D3(BJ)": 2.13}, "dipole_e_Å": -0.08, "other_bonds_since_the_reactants": "Si5–H88 formed"}, {"state": "the path's end", "is": "a minimum", "energy_eV": -2.56, "lengths_Å": {"Si83–Si5": 2.36, "Si84–Si2": 2.36, "Si83–Si84": 3.85}, "stiff_vibrations_per_cm": [2146, 2147, 2187, 2194, 2200, 2204, 2242, 2245], "bonded_neighbours_Å": {"Si2": "Si4 2.35, Si5 2.35, Si14 2.35, Si84 2.36", "Si5": "Si3 2.35, Si2 2.35, Si17 2.35, Si83 2.36", "Si83": "H88 1.48, H90 1.49, H89 1.49, Si5 2.36", "Si84": "H85 1.48, H87 1.49, H86 1.49, Si2 2.36"}, "loewdin_charges_e": {"Si2": 0.0, "Si5": 0.0, "Si83": 0.4, "Si84": 0.4, "mean of all atoms": 0.04}, "gap_eV": {"r²SCAN+rVV10": 2.04, "HSE06-D3(BJ)": 2.47}, "dipole_e_Å": -0.03}]}, "structures": {"about": "Positions in Å of the reacting groups and the atoms that hold them, with the vacuum along +z. The slab is periodic in its plane, so two bonded atoms may be printed a cell apart. The minima and saddles are r²SCAN+rVV10's.", "the path's start": "Si2 3.79 1.12 15.17; Si3 7.68 1.36 14.84; Si4 2.00 2.65 14.86; Si5 5.60 2.44 14.58; Si14 3.86 0.05 13.04; Si17 5.75 4.11 12.95; Si83 5.99 3.60 17.44; Si84 4.82 1.92 18.57; H85 3.36 2.04 18.34; H86 5.34 0.57 18.25; H87 5.11 2.24 19.99; H88 5.67 3.67 15.93; H89 5.62 4.97 17.89; H90 7.47 3.44 17.50", "the saddle": "Si2 3.87 1.27 15.02; Si3 7.73 1.36 14.89; Si4 1.99 2.68 14.88; Si5 5.77 2.65 14.78; Si14 3.82 0.02 12.99; Si17 5.77 4.10 12.93; Si83 5.38 3.00 17.28; Si84 4.23 0.90 17.50; H85 2.85 0.40 17.80; H86 5.26 -0.17 17.56; H87 4.43 1.58 18.90; H88 5.97 3.86 15.85; H89 4.49 4.14 17.60; H90 6.64 3.16 18.05", "the path's end": "Si2 3.85 1.35 14.90; Si3 7.67 1.37 14.87; Si4 1.94 2.71 14.87; Si5 5.76 2.73 14.91; Si14 3.85 -0.02 13.00; Si17 5.76 4.10 12.99; Si83 5.69 3.74 17.04; Si84 3.88 0.35 17.04; H85 3.72 -1.12 17.04; H86 5.19 0.66 17.69; H87 2.79 0.95 17.86; H88 5.88 5.21 17.05; H89 4.37 3.44 17.66; H90 6.75 3.13 17.88"}, "run_times": ["relaxations with the learned potential PET-MAD and D3(BJ) (82 atoms): 29 s on 8 vCPUs (AMD EPYC).", "search for the step's paths with the learned potential PET-MAD and D3(BJ) (90 atoms): 2,989 s on 16 vCPUs (AMD EPYC).", "r²SCAN+rVV10 relaxation in our DFT code, with the learned potential PET-MAD choosing the steps, 4 runs (82 to 90 atoms): 39 to 76 s each on 16 vCPUs (AMD EPYC).", "r²SCAN+rVV10 single point in our DFT code, with a search for lower electronic states, 7 runs (82 to 90 atoms): 50 to 81 s each on 16 vCPUs (AMD EPYC).", "r²SCAN+rVV10 relaxation of a molecule in our DFT code, with the learned potential PET-MAD choosing the steps (8 atoms): 16 s on 8 vCPUs (AMD EPYC).", "r²SCAN+rVV10 single point of a molecule in our DFT code, with a search for lower electronic states (8 atoms): 25 s on 8 vCPUs (AMD EPYC).", "r²SCAN+rVV10 search for saddles and their ends in our DFT code, with the learned potential PET-MAD choosing the steps (90 atoms): 420 s on 16 vCPUs (AMD EPYC).", "rev-vdW-DF2 single point of a molecule in our DFT code, with a search for lower electronic states (8 atoms): 11 s on 8 vCPUs (AMD EPYC).", "RPBE single point of a molecule in our DFT code, with a search for lower electronic states (8 atoms): 6 s on 8 vCPUs (AMD EPYC).", "HSE06-D3(BJ) single point of a molecule in our DFT code, with a search for lower electronic states (8 atoms): 13 s on 8 vCPUs (AMD EPYC).", "rev-vdW-DF2 single point in our DFT code, with a search for lower electronic states (82 atoms): 45 s on 16 vCPUs (AMD EPYC).", "RPBE single point in our DFT code, with a search for lower electronic states (82 atoms): 38 s on 16 vCPUs (AMD EPYC).", "HSE06-D3(BJ) single point in our DFT code, with a search for lower electronic states (82 atoms): 13 s on one H200.", "rev-vdW-DF2 single points on 3 structures in our DFT code, with a search for lower electronic states (90 atoms): 109 s on 16 vCPUs (AMD EPYC).", "RPBE single points on 3 structures in our DFT code, with a search for lower electronic states (90 atoms): 83 s on 16 vCPUs (AMD EPYC).", "HSE06-D3(BJ) single points on 3 structures in our DFT code, with a search for lower electronic states (90 atoms): 51 s on one H200.", "r²SCAN+rVV10 force constants by finite differences in our DFT code, 4 runs (82 to 90 atoms): 237 to 548 s each on 16 vCPUs (AMD EPYC).", "r²SCAN+rVV10 force constants by finite differences in our DFT code (8 atoms): 80 s on 8 vCPUs (AMD EPYC).", "single points of a molecule or a capped cluster in HSE06-D3(BJ), ωB97M-V, r²SCAN+rVV10, in a triple-zeta basis, in our DFT code, 5 runs (8 to 26 atoms): 5 to 33 s each on 8 vCPUs (AMD EPYC).", "CCSD(T) of a molecule or a capped cluster in a triple-zeta basis, with MP2 in a quadruple-zeta one, in our DFT code, 4 runs (18 to 26 atoms): 57 to 183 s each on 16 vCPUs (AMD EPYC).", "CCSD(T) of a molecule or a capped cluster in a triple-zeta basis, with MP2 in a quadruple-zeta one, in our DFT code (8 atoms): 6 s on 8 vCPUs (AMD EPYC)."]}